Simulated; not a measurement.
{"formula": "Cs2GeCl6", "space_group": "Fm-3m", "property": "Seebeck coefficient against doping and temperature", "of": {"carriers": "electrons"}, "method": {"name": "Boltzmann equation at a constant relaxation time, on HSE06's bands with spin–orbit coupling, as our own script fitted them to its levels and r²SCAN's", "program": "The DFT code and BoltzTraP2 26.3.1", "known_error": "In our only tests with gaps over 1 eV in r²SCAN, on three oxides and TiCoSb, whose gaps reach 2.2 eV, it fell short of all 14 measured coefficients, typically by a third."}, "notes": ["BoltzTraP2 interpolated the bands from 34 k-points that symmetry leaves distinct, and misses further points near the edges by about 1 meV.", "Each mass is that of one parabolic band with as many electrons and the same conductivity or Seebeck coefficient.", "While one sign of carrier conducts, the coefficient depends on how the relaxation time changes with energy, and not on its length. The second set of values has scattering in proportion to the density of states, which in doped crystals missed measurements by more, nearly always falling short, and sometimes had the wrong sign.", "The highest power factor is sought among the dopings of 10¹⁷ to 10²¹ per cm³ that give the coefficient the carriers' own sign, and leave the Fermi level within 0.5 eV of the gap.", "Doping only moves the Fermi level in the static crystal's bands, which is crude at 10²¹ per cm³. Phonon drag and polarons are left out, and whether the crystal can be so doped or so heated isn't calculated.", "The remaining notes are on the crystal's structure and ground state.", "The gap of a halide in r²SCAN+rVV10 is typically 25 to 35% too narrow, by our tests."], "values": {"net_doping_per_cm3": [1e+18, 1e+19, 1e+20, 1e+21], "seebeck_coefficient_microvolt_per_K": {"300 K": [-426, -234, -81, -19], "600 K": [-517, -321, -143, -36], "900 K": [-572, -375, -188, -52]}, "seebeck_coefficient_with_scattering_by_density_of_states_microvolt_per_K": {"300 K": [-373, -186, -49, 3], "600 K": [-463, -268, -96, 4], "900 K": [-514, -317, -133, 2]}, "conductivity_over_relaxation_time_1e18_per_ohm_m_s": {"300 K": [0.046, 0.45, 4.2, 28], "600 K": [0.043, 0.43, 4.0, 27], "900 K": [0.04, 0.39, 3.8, 25]}, "fermi_level_above_the_conduction_band_bottom_eV": {"300 K": [-0.06, 0.0, 0.12, 0.48], "600 K": [-0.18, -0.06, 0.1, 0.47], "900 K": [-0.33, -0.14, 0.07, 0.45]}, "conductivity_mass_in_electron_masses": {"300 K": [0.61, 0.62, 0.67, 1.0], "600 K": [0.66, 0.66, 0.7, 1.1], "900 K": [0.71, 0.71, 0.75, 1.1]}, "seebeck_mass_in_electron_masses": {"300 K": [0.59, 0.59, 0.61, 0.62], "600 K": [0.6, 0.6, 0.61, 0.61], "900 K": [0.61, 0.61, 0.62, 0.58]}, "highest_power_factor_over_relaxation_time_1e10_W_per_m_K2_s": {"300 K": 3.1, "600 K": 8.2, "900 K": 14}, "doping_at_that_power_factor_per_cm3": {"300 K": 4e+19, "600 K": 1e+20, "900 K": 2e+20}, "seebeck_coefficient_at_that_power_factor_microvolt_per_K": {"300 K": -137, "600 K": -140, "900 K": -150}, "gap_of_these_bands_eV": 3.44}, "structure": {"cell": {"a": 10.147}, "sites": [["Cs", "8c", 0.25, 0.25, 0.25], ["Ge", "4a", 0, 0, 0], ["Cl", "24e", 0.2281, 0, 0]], "relaxed_in": "r²SCAN+rVV10", "starting_structure": "a measured one from the Crystallography Open Database"}, "ground_state": {"method": "r²SCAN+rVV10", "program": "dft", "energy_above_hull_meV_per_atom": 0, "magnetic_order": "none"}, "notes_on_the_results": {"notes": ["The bands are r²SCAN's, corrected by a fit to HSE06's own levels at 33 k-points. Near the edges the fit misses a point that is left out of it by about 4 meV, on average.", "The bands have a gap of 3.44 eV, against a gap of 2.53 eV in r²SCAN with spin–orbit coupling.", "Within 0.3 eV of their bottom, the conduction bands have minima at Γ (one valley)."]}, "run_times": {"this_property": ["r²SCAN single point, 2 runs (9 atoms): 6 s (4×4×4 k-mesh) and 7 s (6×6×6 k-mesh) on 4 vCPUs (AMD EPYC).", "r²SCAN single point with band energies, 2 runs (9 atoms, 4×4×4 k-mesh): 6 s (bands at 20 k-points) and 6 s (bands at 2 k-points) on 4 vCPUs (AMD EPYC).", "r²SCAN+SOC single point with band energies, 2 runs (9 atoms, 4×4×4 k-mesh): 10 s (bands at 16 k-points) and 14 s (bands at 44 k-points) on 16 vCPUs (AMD EPYC).", "r²SCAN+SOC single point with band energies, 2 runs (9 atoms, 4×4×4 k-mesh): 11 s (bands at 2 k-points) and 12 s (bands at 3 k-points) on 4 vCPUs (AMD EPYC).", "Gaussian-process model of a hybrid's correction to the bands, 3 runs: 1 to 2 s each on 4 vCPUs (AMD EPYC), summing to 4 s.", "HSE06+SOC single point with band energies, 2 runs (9 atoms, 16 k-points, light settings): 32 s (bands at 2 k-points) and 73 s (bands at 28 k-points) on 16 vCPUs (AMD EPYC).", "BoltzTraP2, band interpolation and Boltzmann transport (9 atoms, 12 bands, 34 irreducible k-points): 6 s on 4 vCPUs (AMD EPYC).", "BoltzTraP2, band interpolation and search for valleys (9 atoms, 12 bands, 34 irreducible k-points): 2 s on 4 vCPUs (AMD EPYC).", "Together these used 38 vCPU-minutes."]}}